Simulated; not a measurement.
{"material": "amorphous SiO₂/largely crystalline HfO₂ with an oxide layer of 50% Ag and 50% Ba", "family": "dipole layers between amorphous silica and largely crystalline hafnia", "design": {"dopant": "Ag", "codopant": "Ba", "share": 50}, "added_cations_1e14_per_cm2": {"Ag": 3.63, "Ba": 3.63}, "method": "Learned potentials made this structure. NEP89 quenched the two films, and PET-MAD relaxed them, and then, with every mass set to 25 u, melted the middle of the stack at 5000 K, held it at 3200 K for 4.5 ps, cooled it to 1400 K in 9 ps and then to 100 K, and relaxed it. r²SCAN at 500 eV (PAW, Γ point, dipole correction) then relaxed it for up to 12 steps, towards 0.12 eV/Å. Atoms tagged 0 stayed where the potentials put them, and those tagged 2 moved as one body. The undoped stacks' and crystalline oxides' values were calculated beforehand in the DFT code, with the same PAW files. A threshold shift is the vacuum step of a blank, which is the same stack with a layer of HfO₂, less this stack's.", "check_against_measurements": "This method missed its check: for six elements, differences between mean shifts were 0.32 V off, where 0.25 was allowed and predicting no change gives 0.44. That supports a large change's direction, and not its size. The other quantities are unchecked. No measured shift was compared for Ag. No measured shift was compared for Ba.", "limits": "There is no silicon channel, gate metal or fixed charge, and the layer was put at the interface by hand. The potentials have no explicit long-range electrostatics. PET-MAD's energies favour large dipoles more than r²SCAN's do, so it probably exaggerates differences between layers. The slab's free faces can set its gap. The melt's height is fixed by an assumed volume for each oxide, which the added thickness mostly repeats.", "note": "This is one small glass. Its step scatters from glass to glass by 0.6 to 1.2 V, depending on the layer, so only the mean of many is a prediction. A state's shares are as the DFT code divides it among the atoms, and another division would give other shares.", "zero_of_the_shifts": "The blank only adds HfO₂ to HfO₂, which should shift nothing, yet its vacuum step lies 0.26 ± 0.05 V from that of the stack with no layer, for an unknown cause. So the zero of these shifts is unsure by about that much, and those from the blank were mostly more negative than the measured ones.", "threshold_shift_of_all_cells_V": {"mean": -1.157, "standard_error": 0.089, "cells": 121, "mean_from_the_stack_with_no_layer": -0.899}, "r2SCAN": {"vacuum_step_hafnia_less_silica_eV": -0.829, "slab_gap_eV": 2.888, "highest_filled_state_shares": {"O": 0.45, "Si": 0.01, "Hf": 0.01, "Ag": 0.52, "Ba": 0.01}, "lowest_empty_state_shares": {"O": 0.46, "Si": 0.04, "Hf": 0.05, "Ag": 0.4, "Ba": 0.05}, "threshold_shift_V": -0.537, "largest_force_left_eV_per_angstrom": 0.149, "dopants": {"Ag": {"effective_coordination_number": 2.38, "oxygen_bond_angstrom": 2.2, "share_of_its_oxygens_on_Si": 0.78, "share_of_its_oxygens_on_Hf": 0.44}, "Ba": {"effective_coordination_number": 5.24, "oxygen_bond_angstrom": 2.736, "share_of_its_oxygens_on_Si": 0.38, "share_of_its_oxygens_on_Hf": 0.62}}, "Si_O_Si_bridges": 44, "oxygens_on_one_Si": 8, "O_O_bonds": 0}, "structure_from_the_learned_potentials": {"cell_angstrom": [10.5, 10.5, 29.0], "elements": "O O O O O Si Si O Si Si Si Si O O O O O O Si O O O Si O Si Si O Si Si O O O O O O Si O O O O Si O O O O Si Si Si O O O Si Si Si O O O O O O O Si O O O Si O O Si Si O O Hf O O O Hf Hf O O O O Hf O O Hf O O Hf O Hf O O O Hf O O O O O Hf Hf O O O O O O O Hf O O O O O O O Hf Hf Hf Hf O O O O O Hf O O Hf Hf O O Hf Hf O O Hf Hf O Hf Hf O O Ag O O Ba O Ag Ba Ba O Ag O Ba O Ag", "tags": "00011101110100101100001110110011101000110001010010101100001001111000111112211211212111211122221112222112222221121112112221112222221211211211122111111111111111", "positions_angstrom": [[0.65, 7.372, 8.521], [7.923, 1.244, 8.75], [8.606, 9.774, 5.737], [1.193, 1.807, 14.546], [2.293, 10.415, 12.982], [7.504, 7.215, 9.834], [7.054, 9.508, 6.179], [8.829, 5.004, 12.806], [8.167, 2.822, 9.134], [5.663, 3.56, 11.142], [3.577, 5.791, 7.112], [3.27, 9.493, 12.097], [9.646, 9.429, 8.044], [1.666, 3.479, 5.185], [8.999, 7.832, 10.062], [0.365, 2.667, 7.283], [0.484, 3.778, 11.974], [2.62, 5.653, 11.177], [6.63, 6.561, 6.915], [2.725, 1.775, 6.806], [2.504, 6.864, 6.513], [7.392, 6.573, 8.359], [0.009, 2.807, 15.03], [0.849, 1.388, 11.052], [7.404, 5.664, 12.37], [6.426, 0.661, 8.487], [5.742, 0.323, 9.907], [0.548, 2.932, 10.608], [10.016, 9.482, 6.476], [9.395, 3.806, 5.412], [9.625, 3.022, 9.846], [7.5, 5.936, 10.778], [4.901, 9.497, 12.075], [0.58, 0.2, 6.293], [4.88, 2.363, 11.868], [1.262, 1.297, 7.296], [8.175, 3.65, 7.725], [7.003, 2.709, 5.486], [6.96, 3.201, 10.177], [4.552, 4.243, 10.144], [0.353, 3.848, 6.136], [1.536, 0.612, 8.725], [5.041, 6.431, 7.203], [2.88, 9.993, 10.59], [3.737, 4.37, 6.366], [2.318, 6.402, 12.574], [5.783, 1.675, 5.795], [3.136, 2.977, 5.801], [6.202, 4.547, 12.371], [4.432, 2.27, 5.068], [4.053, 9.786, 14.637], [7.929, 3.869, 6.138], [3.008, 4.684, 9.951], [1.452, 0.125, 10.233], [6.676, 9.743, 7.752], [6.801, 7.912, 6.01], [5.627, 1.62, 7.429], [6.175, 0.134, 5.353], [3.014, 5.762, 13.858], [0.434, 5.36, 6.753], [0.163, 8.031, 6.06], [10.196, 8.481, 9.218], [0.398, 9.377, 10.384], [6.429, 8.321, 10.279], [2.82, 7.941, 12.404], [0.928, 6.899, 6.966], [2.892, 5.455, 8.543], [7.207, 5.324, 6.028], [6.187, 9.75, 11.075], [10.401, 4.88, 12.994], [1.883, 3.488, 9.855], [0.646, 6.338, 12.738], [0.058, 2.522, 18.489], [1.549, 0.106, 21.919], [10.293, 8.211, 23.929], [6.253, 1.112, 15.539], [6.558, 7.819, 18.346], [3.296, 1.523, 22.403], [0.525, 9.353, 15.096], [10.344, 1.433, 20.343], [6.798, 0.153, 23.874], [1.416, 0.956, 18.23], [10.294, 6.771, 22.406], [2.02, 8.6, 19.364], [3.266, 1.208, 16.388], [8.513, 5.621, 19.725], [5.045, 7.886, 22.116], [10.357, 6.554, 20.295], [1.304, 10.307, 19.862], [5.093, 0.91, 18.13], [5.046, 9.359, 23.504], [8.557, 5.358, 21.92], [3.296, 0.154, 23.876], [8.542, 7.884, 22.118], [2.12, 10.478, 15.034], [1.757, 6.186, 17.884], [7.14, 9.522, 19.258], [6.792, 8.212, 23.932], [5.045, 2.637, 22.112], [6.797, 5.402, 23.875], [5.046, 4.109, 23.503], [3.299, 2.027, 18.279], [8.294, 6.807, 18.099], [10.298, 5.402, 23.879], [3.296, 5.404, 23.877], [3.296, 8.214, 23.93], [8.557, 0.106, 21.92], [1.548, 5.356, 21.92], [10.298, 0.152, 23.877], [1.403, 5.316, 19.686], [1.893, 3.422, 19.069], [8.546, 2.635, 22.117], [4.773, 8.676, 19.231], [10.013, 9.532, 19.402], [3.294, 6.14, 20.132], [1.545, 7.884, 22.119], [6.097, 8.689, 16.61], [5.216, 5.088, 19.641], [3.294, 6.774, 22.405], [6.793, 6.773, 22.406], [1.546, 9.359, 23.505], [9.982, 4.31, 19.206], [6.783, 1.312, 20.363], [0.095, 3.088, 16.618], [5.05, 0.11, 21.919], [10.298, 2.962, 23.927], [8.546, 9.358, 23.505], [6.794, 2.963, 23.928], [1.548, 2.634, 22.115], [1.548, 4.108, 23.504], [8.554, 0.356, 19.77], [3.298, 2.962, 23.929], [6.72, 6.683, 20.271], [5.302, 10.49, 19.856], [6.795, 1.525, 22.404], [7.502, 10.14, 11.91], [8.789, 1.54, 18.209], [8.549, 4.108, 23.504], [3.311, 7.604, 18.272], [3.038, 8.781, 16.748], [4.968, 10.383, 16.285], [10.297, 1.521, 22.403], [5.047, 5.359, 21.918], [3.349, 0.973, 20.122], [8.178, 1.205, 13.189], [5.092, 6.354, 18.04], [7.055, 4.315, 19.273], [7.204, 2.967, 16.893], [4.492, 3.604, 18.565], [2.078, 5.578, 15.828], [5.026, 7.392, 14.466], [9.563, 8.75, 12.923], [9.003, 2.436, 14.64], [5.527, 1.708, 13.714], [0.327, 4.365, 14.461], [10.49, 8.149, 17.313], [7.211, 6.975, 13.243], [2.852, 2.432, 12.973]]}, "structure_after_r2SCAN": {"cell_angstrom": [10.5, 10.5, 29.0], "elements": "O O O O O Si Si O Si Si Si Si O O O O O O Si O O O Si O Si Si O Si Si O O O O O O Si O O O O Si O O O O Si Si Si O O O Si Si Si O O O O O O O Si O O O Si O O Si Si O O Hf O O O Hf Hf O O O O Hf O O Hf O O Hf O Hf O O O Hf O O O O O Hf Hf O O O O O O O Hf O O O O O O O Hf Hf Hf Hf O O O O O Hf O O Hf Hf O O Hf Hf O O Hf Hf O Hf Hf O O Ag O O Ba O Ag Ba Ba O Ag O Ba O Ag", "tags": "00011101110100101100001110110011101000110001010010101100001001111000111112211211212111211122221112222112222221121112112221112222221211211211122111111111111111", "positions_angstrom": [[0.65, 7.372, 8.521], [7.923, 1.244, 8.75], [8.606, 9.774, 5.737], [1.251, 1.78, 14.492], [2.315, 10.399, 12.888], [7.517, 7.181, 9.842], [7.054, 9.508, 6.179], [8.785, 4.787, 12.789], [8.148, 2.824, 9.143], [5.63, 3.516, 11.167], [3.577, 5.791, 7.112], [3.252, 9.39, 12.058], [9.646, 9.429, 8.044], [1.666, 3.479, 5.185], [8.997, 7.82, 10.062], [0.365, 2.667, 7.283], [0.513, 3.695, 12.015], [2.504, 5.648, 11.121], [6.63, 6.561, 6.915], [2.725, 1.775, 6.806], [2.504, 6.864, 6.513], [7.392, 6.573, 8.359], [0.019, 2.664, 15.09], [0.858, 1.356, 11.038], [7.436, 5.585, 12.35], [6.426, 0.661, 8.487], [5.74, 0.294, 9.902], [0.534, 2.893, 10.617], [10.016, 9.482, 6.476], [9.395, 3.806, 5.412], [9.594, 3.017, 9.882], [7.557, 5.886, 10.766], [4.881, 9.405, 12.04], [0.58, 0.2, 6.293], [4.899, 2.307, 11.926], [1.262, 1.297, 7.296], [8.175, 3.65, 7.725], [7.003, 2.709, 5.486], [6.913, 3.184, 10.166], [4.482, 4.19, 10.202], [0.353, 3.848, 6.136], [1.536, 0.612, 8.725], [5.041, 6.431, 7.203], [2.872, 9.885, 10.538], [3.737, 4.37, 6.366], [2.226, 6.321, 12.557], [5.783, 1.675, 5.795], [3.136, 2.977, 5.801], [6.157, 4.554, 12.358], [4.432, 2.27, 5.068], [3.927, 9.454, 14.629], [7.929, 3.869, 6.138], [2.957, 4.659, 9.94], [1.462, 0.087, 10.229], [6.676, 9.743, 7.752], [6.801, 7.912, 6.01], [5.627, 1.62, 7.429], [6.175, 0.134, 5.353], [2.94, 5.581, 13.777], [0.434, 5.36, 6.753], [0.163, 8.031, 6.06], [10.189, 8.476, 9.221], [0.384, 9.363, 10.387], [6.413, 8.261, 10.27], [2.741, 7.86, 12.408], [0.928, 6.899, 6.966], [2.892, 5.455, 8.543], [7.207, 5.324, 6.028], [6.167, 9.694, 11.054], [10.358, 4.751, 13.035], [1.834, 3.471, 9.823], [0.561, 6.234, 12.789], [0.175, 2.08, 18.505], [1.709, -0.391, 21.954], [10.453, 7.714, 23.964], [6.202, 0.562, 15.458], [6.729, 7.372, 18.318], [3.456, 1.025, 22.438], [0.65, 9.211, 15.134], [10.484, 0.974, 20.372], [6.958, -0.344, 23.909], [1.53, 0.518, 18.269], [10.454, 6.274, 22.441], [2.204, 8.224, 19.224], [3.315, 0.808, 16.432], [8.685, 5.181, 19.758], [5.205, 7.388, 22.151], [10.52, 6.097, 20.329], [1.45, 9.856, 19.889], [5.184, 0.38, 18.122], [5.206, 8.862, 23.539], [8.717, 4.86, 21.955], [3.456, -0.344, 23.911], [8.702, 7.386, 22.153], [2.132, 10.424, 14.92], [1.904, 5.714, 17.943], [7.296, 9.054, 19.277], [6.952, 7.714, 23.967], [5.205, 2.14, 22.147], [6.957, 4.905, 23.91], [5.206, 3.611, 23.538], [3.424, 1.574, 18.348], [8.481, 6.376, 18.129], [10.458, 4.905, 23.914], [3.456, 4.907, 23.912], [3.456, 7.716, 23.965], [8.717, -0.392, 21.955], [1.708, 4.859, 21.955], [10.458, -0.346, 23.912], [1.546, 4.825, 19.746], [2.042, 2.954, 19.103], [8.706, 2.137, 22.152], [4.958, 8.166, 19.294], [10.169, 9.057, 19.457], [3.455, 5.662, 20.184], [1.705, 7.387, 22.154], [6.321, 8.273, 16.601], [5.43, 4.596, 19.707], [3.454, 6.276, 22.44], [6.953, 6.276, 22.441], [1.706, 8.861, 23.54], [10.148, 3.823, 19.334], [6.928, 0.831, 20.383], [0.221, 2.827, 16.679], [5.21, -0.387, 21.954], [10.458, 2.464, 23.962], [8.706, 8.86, 23.54], [6.954, 2.466, 23.964], [1.708, 2.137, 22.15], [1.708, 3.61, 23.539], [8.708, -0.113, 19.803], [3.458, 2.465, 23.964], [6.893, 6.197, 20.309], [5.458, 9.998, 19.881], [6.955, 1.027, 22.439], [7.476, 10.079, 11.896], [8.947, 1.055, 18.218], [8.709, 3.611, 23.539], [3.523, 7.036, 18.361], [3.573, 8.042, 16.729], [4.946, 9.83, 16.311], [10.457, 1.024, 22.438], [5.207, 4.861, 21.953], [3.505, 0.508, 20.165], [8.156, 1.152, 13.182], [5.311, 5.837, 18.098], [7.244, 3.836, 19.322], [7.111, 2.338, 17.014], [4.682, 3.106, 18.623], [2.183, 5.235, 15.82], [5.002, 7.068, 14.425], [9.465, 8.668, 13.006], [9.03, 2.179, 14.758], [5.47, 1.403, 13.722], [0.216, 4.243, 14.525], [10.674, 7.742, 17.341], [7.319, 6.897, 13.238], [2.905, 2.455, 13.024]]}, "run_times": ["melt and quench of 2 cells with the learned potential PET-MAD, 64 runs (158 atoms): 1,926 to 5,491 s each on 4 vCPUs (AMD EPYC, Intel Xeon).", "r²SCAN relaxation, 122 runs (158 atoms): 113 to 1,238 s each on 16 vCPUs (AMD EPYC, Intel Xeon).", "HSE06 single point, 3 runs (158 atoms): 436 to 869 s each on 16 vCPUs (AMD EPYC, Intel Xeon)."]}